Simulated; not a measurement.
{"material": "amorphous SiO₂/largely crystalline HfO₂ with an oxide layer of 75% Pm and 25% Eu", "family": "dipole layers between amorphous silica and largely crystalline hafnia", "design": {"dopant": "Eu", "codopant": "Pm", "share": 75}, "added_cations_1e14_per_cm2": {"Eu": 1.81, "Pm": 5.44}, "method": "Learned potentials made this structure. NEP89 quenched the two films, and PET-MAD relaxed them, and then, with every mass set to 25 u, melted the middle of the stack at 5000 K, held it at 3200 K for 4.5 ps, cooled it to 1400 K in 9 ps and then to 100 K, and relaxed it. r²SCAN in VASP at 420 eV (PAW, Γ point, dipole correction) then relaxed it for up to 12 steps, towards 0.12 eV/Å. Atoms tagged 0 stayed where the potentials put them, and those tagged 2 moved as one body. A threshold shift is the vacuum step of a blank, which is the same stack with a layer of HfO₂, less this stack's. The learned potential is poor for open 4f shells, so it melted Y in place of Eu, and only the DFT relaxation tells the two apart. There Eu is trivalent, with its 4f electrons held in the core, so their levels are left out of the gap. The learned potential is poor for open 4f shells, so it melted La in place of Pm, and only the DFT relaxation tells the two apart. There Pm is trivalent, with its 4f electrons held in the core, so their levels are left out of the gap. Our DFT code has no PAW file of Eu, Gd or Yb with 4f in the core, so VASP calculated these cells. The undoped ones are our DFT code's.", "check_against_measurements": "This method missed its check: for six elements, differences between mean shifts were 0.32 V off, where 0.25 was allowed and predicting no change gives 0.44. That supports a large change's direction, and not its size. The other quantities are unchecked. No measured shift was compared for Eu. No measured shift was compared for Pm.", "limits": "There is no silicon channel, gate metal or fixed charge, and the layer was put at the interface by hand. The potentials have no explicit long-range electrostatics. PET-MAD's energies favour large dipoles more than r²SCAN's do, so it probably exaggerates differences between layers. The slab's free faces can set its gap. The melt's height is fixed by an assumed volume for each oxide, which the added thickness mostly repeats.", "note": "This is one small glass. Its step scatters from glass to glass by 0.6 to 1.2 V, depending on the layer, so only the mean of many is a prediction. A state's shares are of its weight inside VASP's PAW spheres, and another division would give other shares.", "caution": "Some of these results are doubtful; see the notes after them.", "zero_of_the_shifts": "The blank only adds HfO₂ to HfO₂, which should shift nothing, yet its vacuum step lies 0.26 ± 0.05 V from that of the stack with no layer, for an unknown cause. So the zero of these shifts is unsure by about that much, and those from the blank were mostly more negative than the measured ones.", "threshold_shift_of_all_cells_V": {"mean": -0.5, "standard_error": 0.063, "cells": 128, "mean_from_the_stack_with_no_layer": -0.236}, "r2SCAN": {"vacuum_step_hafnia_less_silica_eV": -1.53, "slab_gap_eV": 4.031, "highest_filled_state_shares": {"O": 0.96, "Si": 0.02, "Hf": 0.0, "Pm": 0.02, "Eu": 0.0}, "lowest_empty_state_shares": {"O": 0.15, "Si": 0.0, "Hf": 0.79, "Pm": 0.05, "Eu": 0.0}, "threshold_shift_V": -0.261, "largest_force_left_eV_per_angstrom": 0.197, "dopants": {"Eu": {"effective_coordination_number": 6.23, "oxygen_bond_angstrom": 2.351, "share_of_its_oxygens_on_Si": 0.42, "share_of_its_oxygens_on_Hf": 0.5}, "Pm": {"effective_coordination_number": 5.44, "oxygen_bond_angstrom": 2.353, "share_of_its_oxygens_on_Si": 0.56, "share_of_its_oxygens_on_Hf": 0.48}}, "Si_O_Si_bridges": 40, "oxygens_on_one_Si": 15, "O_O_bonds": 0}, "structure_from_the_learned_potentials": {"cell_angstrom": [10.5, 10.5, 30.0], "elements": "O O Si O Si O Si O O O O Si O Si O O Si O O O O O O Si O O O O Si O O O Si Si Si O O Si O O Si O Si O O Si Si O O Si O Si Si O Si Si O O O O O O O O O O O Si O O Si Si Hf O O Hf O Hf Hf O O O O O O Hf O Hf O O O O O Hf Hf O Hf Hf O O Hf Hf O O Hf Hf Hf O O Hf O Hf O O O O O O Hf Hf O O O Hf O Hf O O O O O O O O O O O O Hf O O O Hf Hf Pm O O Pm O O Eu Pm Eu O O O O Pm O O Pm O O Pm", "tags": "11100011000100101010111111001111011110100100110001010000101110011011010122222211221222221121222212211121121121211122221212121121112111112112112111111111111111111111", "positions_angstrom": [[7.086, 3.25, 10.964], [3.108, 6.059, 10.196], [8.659, 2.89, 14.988], [10.055, 2.446, 9.295], [4.059, 4.326, 6.345], [10.076, 6.903, 8.137], [2.832, 0.734, 13.947], [8.102, 2.741, 13.416], [9.13, 8.247, 6.258], [6.52, 6.773, 8.1], [8.006, 0.011, 6.19], [5.092, 9.376, 11.1], [5.602, 4.932, 6.279], [1.937, 6.441, 6.037], [1.049, 7.728, 10.054], [5.473, 0.71, 6.928], [6.7, 6.195, 14.031], [7.048, 4.171, 8.332], [7.982, 7.203, 14.294], [9.766, 10.467, 8.043], [8.853, 0.27, 10.47], [5.438, 8.144, 10.087], [4.308, 0.1, 10.35], [4.005, 1.495, 9.592], [5.415, 2.199, 9.235], [8.877, 9.023, 12.484], [3.003, 5.303, 5.499], [2.064, 6.485, 7.662], [8.116, 9.487, 11.14], [0.048, 7.136, 13.55], [0.77, 2.316, 11.545], [5.557, 6.994, 13.225], [3.913, 1.186, 6.772], [9.276, 8.084, 13.732], [6.267, 3.518, 9.597], [4.19, 8.918, 12.38], [4.266, 0.637, 14.637], [9.46, 9.825, 6.553], [5.167, 4.649, 9.949], [7.665, 1.368, 8.385], [1.809, 9.397, 6.295], [8.042, 8.132, 10.188], [6.841, 5.403, 7.277], [6.835, 9.361, 8.304], [6.582, 9.901, 11.602], [0.007, 3.371, 10.551], [6.793, 7.977, 9.159], [0.389, 10.054, 5.769], [3.007, 0.001, 6.062], [4.138, 7.722, 13.531], [3.948, 2.685, 6.053], [3.699, 4.912, 9.377], [1.074, 7.456, 8.498], [0.328, 6.162, 5.732], [9.141, 1.09, 9.059], [9.542, 6.713, 6.61], [4.684, 3.787, 20.627], [3.537, 4.511, 7.826], [9.382, 4.14, 11.517], [6.012, 5.811, 15.471], [10.255, 3.158, 15.018], [3.166, 1.264, 8.217], [1.465, 8.93, 7.857], [0.968, 4.5, 10.041], [2.229, 1.954, 14.933], [2.218, 7.992, 5.533], [2.947, 1.31, 12.458], [7.945, 3.821, 12.223], [8.254, 5.712, 6.497], [3.2, 2.709, 10.38], [6.946, 0.243, 7.434], [2.334, 2.658, 11.803], [9.959, 8.846, 24.063], [2.956, 2.349, 22.495], [8.205, 4.753, 24.49], [8.208, 0.939, 22.975], [9.954, 2.351, 22.492], [4.707, 0.939, 22.978], [5.926, 4.006, 16.611], [9.848, 1.034, 18.818], [2.956, 7.597, 22.478], [1.208, 9.991, 24.495], [8.201, 6.312, 20.821], [8.211, 9.995, 24.496], [9.958, 5.07, 22.676], [6.458, 8.848, 24.067], [6.456, 10.324, 22.686], [1.209, 6.185, 22.958], [0.985, 9.142, 17.027], [8.34, 1.175, 20.906], [4.704, 9.994, 24.501], [1.006, 8.93, 20.34], [9.963, 7.597, 22.476], [2.958, 3.602, 24.076], [6.457, 3.606, 24.071], [8.205, 2.309, 24.447], [3.069, 2.654, 20.418], [9.956, 3.603, 24.074], [9.959, 10.324, 22.68], [8.443, 1.364, 15.546], [4.761, 0.2, 19.06], [8.243, 5.02, 19.156], [4.709, 2.307, 24.452], [1.821, 1.115, 17.421], [6.577, 7.583, 20.364], [1.208, 0.938, 22.974], [10.114, 2.53, 20.208], [1.159, 6.442, 20.734], [1.207, 7.549, 24.434], [9.888, 7.771, 20.365], [1.208, 4.747, 24.492], [3.644, 1.718, 16.549], [9.813, 3.885, 18.646], [4.703, 6.967, 20.746], [6.458, 5.07, 22.67], [8.21, 7.555, 24.429], [6.453, 2.35, 22.491], [2.959, 5.067, 22.678], [2.791, 7.704, 20.298], [8.208, 6.188, 22.956], [6.602, 1.244, 18.951], [4.709, 4.752, 24.492], [7.801, 3.975, 15.81], [2.957, 8.846, 24.066], [8.157, 3.647, 20.597], [8.096, 10.428, 19.429], [1.203, 2.304, 24.448], [3.166, 9.49, 19.306], [6.935, 8.822, 16.528], [4.615, 10.37, 17.084], [6.459, 7.6, 22.477], [6.134, 9.193, 19.244], [6.553, 4.007, 18.509], [1.282, 1.246, 20.681], [8.173, 8.9, 20.782], [1.464, 3.71, 19.976], [4.711, 7.554, 24.429], [2.944, 6.755, 18.573], [6.337, 2.726, 20.374], [2.957, 10.322, 22.682], [6.982, 6.692, 18.515], [4.718, 1.149, 20.894], [4.708, 6.186, 22.957], [1.034, 10.212, 18.736], [0.225, 0.727, 15.702], [7.251, 5.092, 12.96], [4.052, 8.248, 15.084], [8.864, 7.698, 16.884], [1.127, 6.049, 16.28], [9.484, 9.092, 18.662], [1.558, 7.986, 15.175], [1.277, 6.211, 11.59], [1.174, 5.389, 18.524], [9.663, 9.014, 15.009], [5.731, 2.125, 16.23], [9.769, 6.487, 18.744], [3.869, 2.024, 18.623], [6.435, 0.13, 15.262], [2.463, 4.006, 12.647], [2.789, 6.827, 13.485], [1.877, 4.369, 14.887], [1.785, 10.038, 14.183], [3.796, 3.824, 16.37], [4.97, 7.818, 17.196]]}, "structure_after_r2SCAN": {"cell_angstrom": [10.5, 10.5, 30.0], "elements": "O O Si O Si O Si O O O O Si O Si O O Si O O O O O O Si O O O O Si O O O Si Si Si O O Si O O Si O Si O O Si Si O O Si O Si Si O Si Si O O O O O O O O O O O Si O O Si Si Hf O O Hf O Hf Hf O O O O O O Hf O Hf O O O O O Hf Hf O Hf Hf O O Hf Hf O O Hf Hf Hf O O Hf O Hf O O O O O O Hf Hf O O O Hf O Hf O O O O O O O O O O O O Hf O O O Hf Hf Pm O O Pm O O Eu Pm Eu O O O O Pm O O Pm O O Pm", "tags": "11100011000100101010111111001111011110100100110001010000101110011011010122222211221222221121222212211121121121211122221212121121112111112112112111111111111111111111", "positions_angstrom": [[7.204, 3.218, 10.934], [3.248, 6.067, 10.144], [9.032, 2.854, 14.877], [10.055, 2.446, 9.295], [4.059, 4.326, 6.345], [10.076, 6.903, 8.137], [3.126, 0.772, 13.801], [8.386, 2.754, 13.337], [9.13, 8.247, 6.258], [6.52, 6.773, 8.1], [8.006, 0.011, 6.19], [5.137, 9.412, 11.062], [5.602, 4.932, 6.279], [1.937, 6.441, 6.037], [1.052, 7.68, 10.063], [5.473, 0.71, 6.928], [7.002, 6.243, 13.93], [7.048, 4.171, 8.332], [8.367, 7.12, 14.2], [9.766, 10.467, 8.043], [8.888, 0.281, 10.471], [5.444, 8.164, 10.073], [4.319, 0.118, 10.33], [4.044, 1.509, 9.561], [5.469, 2.167, 9.23], [8.911, 9.117, 12.52], [3.003, 5.303, 5.499], [2.064, 6.485, 7.662], [8.149, 9.504, 11.138], [0.348, 7.279, 13.263], [0.856, 2.321, 11.473], [5.886, 7.121, 13.166], [3.913, 1.186, 6.772], [9.558, 8.139, 13.629], [6.316, 3.492, 9.604], [4.278, 8.92, 12.354], [4.604, 0.665, 14.411], [9.46, 9.825, 6.553], [5.196, 4.578, 9.988], [7.665, 1.368, 8.385], [1.809, 9.397, 6.295], [8.046, 8.147, 10.2], [6.841, 5.403, 7.277], [6.835, 9.361, 8.304], [6.618, 9.946, 11.576], [0.107, 3.397, 10.478], [6.793, 7.977, 9.159], [0.389, 10.054, 5.769], [3.007, 0.001, 6.062], [4.392, 7.69, 13.446], [3.948, 2.685, 6.053], [3.701, 4.791, 9.416], [1.074, 7.456, 8.498], [0.328, 6.162, 5.732], [9.141, 1.09, 9.059], [9.542, 6.713, 6.61], [5.188, 3.803, 20.392], [3.537, 4.511, 7.826], [9.505, 4.211, 11.411], [6.352, 5.856, 15.387], [10.633, 3.108, 14.904], [3.166, 1.264, 8.217], [1.465, 8.93, 7.857], [1.144, 4.482, 9.998], [2.565, 1.977, 14.826], [2.218, 7.992, 5.533], [3.129, 1.414, 12.332], [8.11, 3.816, 12.146], [8.254, 5.712, 6.497], [3.255, 2.823, 10.267], [6.946, 0.243, 7.434], [2.404, 2.714, 11.709], [10.479, 8.857, 23.772], [3.476, 2.36, 22.203], [8.725, 4.764, 24.198], [8.728, 0.95, 22.683], [10.474, 2.362, 22.2], [5.227, 0.95, 22.686], [6.313, 4.041, 16.457], [10.363, 0.962, 18.585], [3.476, 7.608, 22.187], [1.728, 10.002, 24.204], [8.696, 6.315, 20.532], [8.731, 10.006, 24.204], [10.478, 5.08, 22.384], [6.978, 8.858, 23.776], [6.976, 10.334, 22.394], [1.729, 6.195, 22.666], [1.496, 9.314, 16.874], [8.868, 1.182, 20.63], [5.224, 10.005, 24.209], [1.458, 8.905, 20.016], [10.483, 7.608, 22.184], [3.478, 3.613, 23.785], [6.977, 3.616, 23.78], [8.725, 2.32, 24.156], [3.59, 2.68, 20.164], [10.476, 3.614, 23.782], [10.479, 10.334, 22.388], [8.835, 1.309, 15.414], [5.3, 0.239, 18.803], [8.731, 4.981, 18.899], [5.229, 2.318, 24.16], [2.272, 1.284, 17.28], [7.063, 7.582, 20.082], [1.728, 0.949, 22.682], [10.595, 2.502, 19.956], [1.679, 6.463, 20.434], [1.727, 7.559, 24.142], [10.341, 7.764, 20.042], [1.728, 4.758, 24.2], [4.05, 1.772, 16.337], [10.286, 3.824, 18.417], [5.202, 6.979, 20.479], [6.978, 5.081, 22.378], [8.73, 7.566, 24.138], [6.973, 2.36, 22.2], [3.479, 5.078, 22.386], [3.29, 7.738, 20.031], [8.728, 6.198, 22.664], [7.123, 1.242, 18.698], [5.229, 4.762, 24.2], [8.202, 3.977, 15.712], [3.477, 8.856, 23.774], [8.658, 3.654, 20.36], [8.593, 10.402, 19.172], [1.723, 2.315, 24.157], [3.69, 9.556, 19.127], [7.26, 8.849, 16.205], [5.064, 10.402, 16.847], [6.979, 7.611, 22.186], [6.607, 9.188, 18.982], [7.013, 3.992, 18.324], [1.803, 1.222, 20.419], [8.666, 8.905, 20.544], [1.945, 3.677, 19.766], [5.231, 7.565, 24.138], [3.482, 6.866, 18.277], [6.837, 2.738, 20.113], [3.477, 10.333, 22.391], [7.432, 6.679, 18.238], [5.238, 1.176, 20.625], [5.228, 6.197, 22.665], [1.656, 10.328, 18.576], [0.627, 0.722, 15.64], [7.403, 5.077, 12.881], [4.274, 8.205, 14.998], [9.061, 7.643, 16.7], [1.459, 5.993, 16.052], [9.772, 8.982, 18.33], [1.849, 7.989, 15.051], [1.556, 6.203, 11.528], [1.684, 5.376, 18.265], [10.022, 8.966, 14.965], [6.118, 2.186, 15.999], [10.213, 6.442, 18.45], [4.409, 2.056, 18.385], [6.773, 0.217, 15.112], [2.522, 4.063, 12.554], [3.108, 6.708, 13.366], [2.209, 4.304, 14.772], [2.035, 10.123, 14.069], [4.149, 3.852, 16.182], [5.355, 7.924, 16.965]]}, "notes_on_the_results": {"known_limit": "Where our DFT code holds a lanthanide's 4f shell in the core, it uses pslibrary's PAW files with an added f projector. That projector was set by agreement with VASP, so a repeat in VASP isn't wholly independent. "}, "run_times": ["melt and quench of 2 cells with the learned potential PET-MAD, 64 runs (164 atoms): 1,916 to 7,999 s each on 4 vCPUs (AMD EPYC, Intel Xeon).", "r²SCAN relaxation in VASP, 128 runs (164 atoms): 861 to 7,116 s each on 16 vCPUs (AMD EPYC, Intel Xeon).", "HSE06 single point in VASP, 4 runs (164 atoms): 1,146 to 2,007 s each on 16 vCPUs (AMD EPYC)."]}